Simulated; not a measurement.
{"formula": "C16H18N2", "space_group": "P-1", "property": "relaxed structure and formation energy", "method": {"name": "r²SCAN+rVV10", "program": "dft", "known_error": "On molecular and organic crystals with hydrogen in our tests, none with a Hubbard U, it put 14 formation energies 0.1 eV per atom below their measured enthalpies, and made volumes 5% too small, on average. Its competing phases and elements may have used any of our builds. Put on one zero, their energies agreed within 0.13 meV per atom in nine of ten, but about one magnetic run in fifty ended in another state."}, "notes": ["The hull is built from a list of measured and predicted phases of these elements, in the same method. Most of those were relaxed by a learned potential and then loosely by DFT, which in a few left the potential's cell as it was.", "The formation energy leaves out zero-point energy, which matters with so much hydrogen.", "The cohesive energy is relative to free atoms, and not to free molecules.", "An organic compound can lie far above the hull and still keep, since its bonds change only over high barriers.", "The groups are judged by their atoms' distances, and leave out bonds to metals.", "A label such as C1 counts that element's sites, in the structure's order.", "The formation energy is relative to graphite, H₂ molecules and N₂ molecules.", "Our list of phases has no other structure of this formula, so none was compared.", "In a crystal of molecules, the gap in r²SCAN+rVV10 was typically 35 to 45% narrower than by G₀W₀ in our tests."], "structure": {"cell": {"a": 6.814, "b": 6.96, "c": 7.226, "alpha": 67.26, "beta": 74.44, "gamma": 79.53}, "sites": [["C", "2i", 0.058, 0.3692, 0.2396], ["C", "2i", 0.0816, 0.1874, 0.1917], ["C", "2i", 0.0809, 0.9361, 0.7366], ["C", "2i", 0.1283, 0.5802, 0.6414], ["C", "2i", 0.2317, 0.5032, 0.1671], ["C", "2i", 0.2659, 0.8854, 0.6166], ["C", "2i", 0.2799, 0.1262, 0.0688], ["C", "2i", 0.289, 0.7052, 0.5681], ["H", "2i", 0.0664, 0.077, 0.7714], ["H", "2i", 0.1461, 0.4399, 0.6045], ["H", "2i", 0.188, 0.6406, 0.2113], ["H", "2i", 0.271, -0.015, 0.0416], ["H", "2i", 0.2848, 0.5551, 0], ["H", "2i", 0.3241, 0.2498, 0.9194], ["H", "2i", 0.3626, 0.4156, 0.2334], ["H", "2i", 0.4038, 0.0965, 0.1489], ["H", "2i", 0.4312, 0.6679, 0.4723], ["N", "2i", 0.4163, 0.025, 0.5525]], "relaxed_in": "r²SCAN+rVV10", "before_relaxation": {"source": "a measured one from the Crystallography Open Database", "space_group": "P-1", "cell": {"a": 6.813, "b": 7.153, "c": 7.69, "alpha": 67.51, "beta": 74.15, "gamma": 79.86}, "sites": [["C", "2i", 0.0541, 0.3719, 0.2419], ["C", "2i", 0.0785, 0.194, 0.1992], ["C", "2i", 0.0819, 0.9302, 0.7281], ["C", "2i", 0.1317, 0.5819, 0.6446], ["C", "2i", 0.2243, 0.5103, 0.168], ["C", "2i", 0.2658, 0.8828, 0.6147], ["C", "2i", 0.276, 0.135, 0.078], ["C", "2i", 0.291, 0.7062, 0.5717], ["H", "2i", 0.071, 0.055, 0.756], ["H", "2i", 0.151, 0.46, 0.61], ["H", "2i", 0.18, 0.625, 0.218], ["H", "2i", 0.262, 0.016, 0.057], ["H", "2i", 0.27, 0.563, 0.022], ["H", "2i", 0.312, 0.236, 0.953], ["H", "2i", 0.353, 0.439, 0.212], ["H", "2i", 0.395, 0.119, 0.131], ["H", "2i", 0.422, 0.669, 0.492], ["N", "2i", 0.4174, 0.0244, 0.5491]]}}, "values": {"formation_energy_eV_per_atom": -0.032, "energy_above_hull_meV_per_atom": 156, "cohesive_energy_eV_per_atom": 4.89, "band_gap_eV": 2.03, "gap_is_direct": false, "least_direct_gap_eV": 2.12, "density_g_per_cm3": 1.3, "volume_Å3_per_atom": 8.43, "magnetic_order": "none", "covalent_groups_of_non_metals_per_formula_unit": {"C16H18N2": 1}, "dimensions_of_bonding": 0, "is_polar": false, "nearest_neighbours_Å": {"C–H": 1.08, "N–N": 1.26, "C–C": 1.38}, "neighbours": {"C1 and C2": "3 C at 1.39 to 1.50 Å", "C3, C4 and C8": "1 H at 1.08 to 1.09 Å and 2 C at 1.38 to 1.40 Å (C–C–C 119 to 122°)", "C5 and C7": "3 H at 1.09 to 1.10 Å and 1 C at 1.50 Å", "C6": "2 C at 1.40 Å and 1 N at 1.40 Å", "H1, H2, H3, H4, H5, H6, H7, H8 and H9": "1 C at 1.08 to 1.10 Å", "N": "1 N at 1.26 Å and 1 C at 1.40 Å (N–N–C 115°)"}, "lowest_mixture_of_other_formulas": [{"formula": "CH4", "space_group": "I-43m", "share_of_atoms": 0.417, "formation_energy_eV_per_atom": -0.258, "structure_is_from": "the Materials Project"}, {"formula": "C", "share_of_atoms": 0.361}, {"formula": "NH3", "space_group": "P2_13", "share_of_atoms": 0.222, "formation_energy_eV_per_atom": -0.365, "structure_is_from": "the Materials Project"}], "energy_above_that_mixture_meV_per_atom": 156}, "measured": ["Measured at 300 K: a = 6.813 Å, b = 7.153 Å, c = 7.690 Å, α = 67.51°, β = 74.15° and γ = 79.86° (Journal of the American Chemical Society, 2001; COD 4115759). The relaxed volume is 8.7% smaller. In the measured cell, the relaxed fractional coordinates put every atom but H within 0.11 Å of its measured place, and every H within 0.28 Å. A measured place of H is often rough, above all where it was found with X-rays, which hardly see H and put it too near the atom that it is bonded to.", "Measured: volume 9.22 Å³/atom (300 K, diffraction)."], "notes_on_the_results": {"notes": ["DFT reaches this structure both by itself and after a learned potential has taken the relaxation's first steps. No distortion of lower symmetry was looked for, except any that an order of spins or orbitals brings, so the crystal may be unstable against one.", "Its volume ends 9% smaller and its cell's c ends 6% shorter than in the measured structure from which it began. The calculation leaves out thermal and zero-point expansion.", "The strongest bonds, judged by their lengths, form separate C₁₆H₁₈N₂ groups, and the shortest contact between those is H–H at 2.28 Å. Between atoms other than H it is C–C at 3.30 Å.", "No moments survive from a start with parallel spins.", "The band gap is indirect, from a point near k = (0.47, −0.32, 0.16) to Γ. The least direct gap lies at a point near k = (0.39, −0.24, 0.19). Here k is in the reciprocal axes of the conventional cell."]}, "run_times": {"relaxation_and_ground_state": ["The learned potential PET-MAD, first guess at the structure, which DFT may not use (36 atoms): 17 s on 4 vCPUs (Intel Xeon).", "r²SCAN+rVV10 single point, 2 runs (36 atoms, 36 k-points, spin-polarised): 8 to 9 s each on 16 vCPUs (AMD EPYC).", "r²SCAN+rVV10 relaxation, 5 runs (36 atoms): from 6 s (36 k-points, 2 steps) to 15 s (36 k-points, 14 steps) on 16 vCPUs (AMD EPYC), summing to 51 s.", "r²SCAN+rVV10 single point with band energies, 3 runs (36 atoms, 36 k-points): from 7 s (bands at 51 k-points) to 11 s (bands at 155 k-points) on 16 vCPUs (AMD EPYC), summing to 25 s.", "Together these used 26 vCPU-minutes."]}}